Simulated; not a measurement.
{"formula": "C12H9CoO4", "space_group": "C2/c", "property": "spin–orbit splittings at the band edges", "method": {"name": "r²SCAN with spin–orbit coupling", "program": "dft", "known_error": "In our tests on 11 semiconductors with no atom heavier than tellurium, r²SCAN's split-off energies were typically 5% under the measured ones (in Carrier and Wei, arXiv:cond-mat/0403409), while its gaps are usually too narrow, and its spin splittings have had only one test against measurement (Sakano et al., arXiv:1205.3005)."}, "notes": ["The bands, and so the gap, were made self-consistent with spin–orbit coupling, with no atom moved.", "The crystal has an inversion, which with time reversal keeps every level twofold, so no band's spins are split.", "Coordinates of k are in the reciprocal axes of the conventional cell.", "The remaining notes are on the crystal's structure and ground state.", "The gap in r²SCAN+rVV10 is typically 20 to 30% too narrow, by our tests."], "values": {"r²SCAN_gap_without_the_coupling_eV": 2.74, "r²SCAN_gap_with_the_coupling_eV": 2.73, "valence_top_at": "zone-boundary point k = (0, 1, 0)", "conduction_bottom_at": "zone-boundary point k = (0, 1, 0)", "valence_spin_splitting_meV": 0, "valence_spin_splitting_coefficient_α_eV_Å": 0, "conduction_spin_splitting_meV": 0, "conduction_spin_splitting_coefficient_α_eV_Å": 0}, "structure": {"cell": {"a": 7.208, "b": 10.742, "c": 12.162, "beta": 94.15}, "sites": [["Co", "4c", 0.25, 0.25, 0], ["H", "4e", 0, 0.0463, 0.25], ["H", "8f", 0.0409, 0.2791, 0.3657], ["H", "8f", 0.1159, 0.2298, 0.5844], ["H", "8f", 0.1297, 0.3586, 0.8042], ["H", "8f", 0.1546, 0.0084, 0.0529], ["C", "8f", 0.0152, 0.2953, 0.5482], ["C", "8f", 0.025, 0.3203, 0.0662], ["C", "8f", 0.1129, 0.365, 0.8915], ["C", "8f", 0.1771, 0.4064, 0.0763], ["C", "8f", 0.22, 0.0547, 0.8181], ["C", "8f", 0.2299, 0.4345, 0.9679], ["O", "8f", 0.116, 0.0424, 0.3269], ["O", "8f", 0.2372, 0.1154, 0.7336]], "relaxed_in": "r²SCAN+rVV10", "starting_structure": "a measured one from the Crystallography Open Database"}, "ground_state": {"method": "r²SCAN+rVV10", "program": "dft", "energy_above_hull_meV_per_atom": 222, "magnetic_order": "none"}, "notes_on_the_results": {"notes": ["Without the coupling, neither edge is a threefold level that lies clear of the other bands, so no split-off energy is given.", "The remaining notes are on the crystal's structure and ground state.", "Its volume ends 6% smaller than in the measured structure from which it began. The calculation leaves out thermal and zero-point expansion."]}, "run_times": {"this_property": ["r²SCAN single point, 2 runs (52 atoms): 7 s (24 k-points) and 14 s (100 k-points) on 16 vCPUs (AMD EPYC).", "r²SCAN single point with band energies, 2 runs (52 atoms, 24 k-points): 9 s (bands at 5 k-points) and 16 s (bands at 51 k-points) on 16 vCPUs (AMD EPYC).", "r²SCAN+SOC single point with band energies (52 atoms, 24 k-points, with a search for the band edges over many further k-points): 31 s on 16 vCPUs (AMD EPYC).", "Together these used 21 vCPU-minutes."]}}